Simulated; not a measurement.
{"formula": "SrGa2I6", "space_group": "R3", "property": "electric field gradients and quadrupole couplings", "method": {"name": "r²SCAN+rVV10", "program": "dft", "known_error": "In our tests on 74 crystals, 83 quadrupole couplings of various elements lay typically 10% from the measured ones, and within 25% four times in five, though small ones can be far off."}, "notes": ["The gradients are for atoms at rest. Vzz is the tensor's principal value of largest size. A coupling is the size of eQVzz/h, for the isotope's tabulated quadrupole moment Q (Stone, IAEA, INDC(NDS)-0833, 2021). A site's number counts its element's sites in the structure's order.", "Spin–orbit coupling is left out, which can move the gradients at and beside I. In our tests it moved some heavy elements' by next to nothing, and Bi's in Bi₂Se₃ by over half.", "The remaining notes are on the crystal's structure and ground state.", "The gap of a halide in r²SCAN+rVV10 is typically 25 to 35% too narrow, by our tests."], "values": {"sites": {"Sr": {"Vzz_1e21_V_per_m2": -2.37, "asymmetry": 0.0, "isotope": "87Sr", "quadrupole_coupling_size_MHz": 17.5, "highest_NQR_line_MHz": 2.92}, "Ga1": {"Vzz_1e21_V_per_m2": -8.16, "asymmetry": 0.0, "isotope": "69Ga", "quadrupole_coupling_size_MHz": 33.7, "highest_NQR_line_MHz": 16.9}, "Ga2": {"Vzz_1e21_V_per_m2": -8.2, "asymmetry": 0.0, "isotope": "69Ga", "quadrupole_coupling_size_MHz": 33.9, "highest_NQR_line_MHz": 17.0}, "I1": {"Vzz_1e21_V_per_m2": 45.6, "asymmetry": 0.39, "Vzz_axis": "towards a neighbouring Ga", "isotope": "127I", "quadrupole_coupling_size_MHz": 758, "highest_NQR_line_MHz": 221}, "I2": {"Vzz_1e21_V_per_m2": 45.7, "asymmetry": 0.37, "Vzz_axis": "towards a neighbouring Ga", "isotope": "127I", "quadrupole_coupling_size_MHz": 760, "highest_NQR_line_MHz": 222}}}, "structure": {"cell": {"a": 7.452, "c": 23.269}, "sites": [["Sr", "3a", 0, 0, 0], ["Ga", "3a", 0, 0, 0.2811], ["Ga", "3a", 0, 0, 0.384], ["I", "9b", 0.003, 0.3426, 0.091], ["I", "9b", 0.0051, 0.6652, 0.9077]], "relaxed_in": "r²SCAN+rVV10", "starting_structure": "a calculated one from the Open Quantum Materials Database"}, "ground_state": {"method": "r²SCAN+rVV10", "program": "dft", "energy_above_hull_meV_per_atom": 0, "magnetic_order": "none"}, "notes_on_the_results": {"notes": ["By Löwdin's projections, I1's p orbital along the axis of Vzz holds 1.50 electrons, and the two across it 1.85 each on average; I2's p orbital along the axis of Vzz holds 1.50 electrons, and the two across it 1.85 each on average. These counts move charge from anions to cations, so they compare only between sites with like neighbours, and to about 0.03 electron. In our tests such counts followed large changes of a gradient, but not always those of about 10%."]}, "run_times": {"this_property": ["r²SCAN+rVV10 single point with electric field gradients (9 atoms, 100 k-points): 94 s on 4 vCPUs (Intel Xeon).", "r²SCAN+rVV10 single point (9 atoms, 100 k-points): 79 s on 4 vCPUs (Intel Xeon).", "Together these used 12 vCPU-minutes."]}}